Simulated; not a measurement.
{"formula": "WMo2Te4Se2", "space_group": "P3m1", "property": "relaxed structure and formation energy", "method": {"name": "r²SCAN+rVV10", "program": "our DFT code", "known_error": "On layered crystals in our tests, it missed measured formation enthalpies by 0.08 eV per atom and volumes by 1.9% on average. Its competing phases and elements may have used any of our builds. Put on one zero, their energies agreed within 0.13 meV per atom in nine of ten, but about one magnetic run in fifty ended in another state."}, "notes": ["A learned potential took the relaxation's first steps, and DFT finished it. No distortion of lower symmetry was looked for, except any that an order of spins or orbitals brings, so the crystal may be unstable against one.", "The hull is built from a list of measured and predicted phases of these elements, in the same method. Most of those were relaxed by a learned potential and then loosely by DFT, which in a few left the potential's cell as it was.", "In our tests the cohesive energies of 22 transition metals missed by 0.4 eV per atom on average, and a compound carries its elements' errors in proportion.", "A label such as Mo1 counts that element's sites, in the structure's order.", "The formation energy is relative to bcc W, bcc Mo, trigonal Te and trigonal Se.", "With spin–orbit coupling a gap in r²SCAN+rVV10 is usually too narrow, so it needn't be nearer the real one than the gap without."], "caution": "Some of these results are doubtful; see the notes after them.", "values": {"formation_energy_eV_per_atom": -0.343, "energy_above_hull_meV_per_atom": 65, "cohesive_energy_eV_per_atom": 4.32, "band_gap_eV": 0.25, "gap_is_direct": true, "least_direct_gap_eV": 0.25, "density_g_per_cm3": 7.82, "volume_Å3_per_atom": 24.63, "magnetic_order": "none", "formation_energy_with_spin_orbit_eV_per_atom": -0.329, "band_gap_with_spin_orbit_eV": 0.0, "states_at_fermi_level_with_spin_orbit_per_eV_per_atom": 0.015, "dimensions_of_bonding": 2, "is_polar": true, "nearest_neighbours_Å": {"Mo–Se": 2.56, "Mo–Te": 2.71, "W–Te": 2.71}, "neighbours": {"W": "6 Te at 2.71 Å and 6 W at 3.46 Å [WTe₆ trigonal prism]", "Mo1": "6 Se at 2.56 Å [MoSe₆ trigonal prism]", "Mo2": "6 Te at 2.71 Å [MoTe₆ trigonal prism]", "Te1 and Te2": "3 Mo at 2.71 Å", "Te3 and Te4": "3 W at 2.71 Å", "Se1 and Se2": "3 Mo at 2.56 Å"}, "shortest_distances_of_other_pairs_Å": {"Mo–Mo": 3.46}, "lowest_mixture_of_other_formulas": [{"formula": "MoTe2", "space_group": "P6_3/mmc", "share_of_atoms": 0.667, "formation_energy_eV_per_atom": -0.306, "structure_is_from": "the Materials Project"}, {"formula": "WSe2", "space_group": "P6_3/mmc", "share_of_atoms": 0.333, "formation_energy_eV_per_atom": -0.614, "structure_is_from": "the Materials Project"}], "energy_above_that_mixture_meV_per_atom": 65}, "structure": {"cell": {"a": 3.457, "c": 21.421}, "sites": [["W", "1a", 0, 0, 0], ["Mo", "1a", 0, 0, 0.348], ["Mo", "1b", "1/3", "2/3", 0.6647], ["Te", "1a", 0, 0, 0.5794], ["Te", "1a", 0, 0, 0.7499], ["Te", "1b", "1/3", "2/3", 0.0855], ["Te", "1b", "1/3", "2/3", 0.9144], ["Se", "1b", "1/3", "2/3", 0.2728], ["Se", "1b", "1/3", "2/3", 0.4232]], "relaxed_in": "r²SCAN+rVV10", "before_relaxation": {"source": "a calculated one from the Alexandria database", "space_group": "P3m1", "cell": {"a": 3.476, "c": 22.722}, "sites": [["W", "1a", 0, 0, 0], ["Mo", "1a", 0, 0, 0.35], ["Mo", "1b", "1/3", "2/3", 0.6663], ["Te", "1a", 0, 0, 0.5854], ["Te", "1a", 0, 0, 0.7473], ["Te", "1b", "1/3", "2/3", 0.0814], ["Te", "1b", "1/3", "2/3", 0.9185], ["Se", "1b", "1/3", "2/3", 0.2786], ["Se", "1b", "1/3", "2/3", 0.4215]]}}, "notes_on_the_results": {"notes": ["The values with spin–orbit coupling rest on a further run, with no atom moved. All the others leave it out. In our tests on six compounds, our DFT code and VASP differed by 0.01 eV per atom on average in the coupling's effect on the formation energy. The states at the Fermi level that it has with the coupling are averaged over about 0.1 eV, and the mesh of k-points doesn't resolve so few.", "With a gap as narrow as this crystal's, r²SCAN+rVV10 can put the wrong valley lowest, as it does in Ge.", "Through its 6 Te, W shares edges with 6 W. Through its 6 Se, Mo1 shares edges with 6 Mo. Through its 6 Te, Mo2 shares edges with 6 Mo.", "The strongest bonds, judged by their lengths, form layers, and the shortest contact between those is Te–Se at 3.90 Å.", "Another structure of this formula, one from the Materials Project in space group P3m1 too but with its atoms arranged differently, lies 24 meV per atom below the crystal. That structure has a formation energy of −0.367 eV per atom and 24.6 Å³ per atom, and is listed with 9 atoms in its primitive cell. On its own mesh of k-points, that structure's gap is 0.6 eV in r²SCAN+rVV10 (a full calculation, which looks between those k-points, may find it up to 1 eV narrower, or closed).", "No moments survive from a start with parallel spins.", "The band gap is direct, at H. The conduction bands are as low at K, to within 0.01 eV.", "With spin–orbit coupling any gap is at most 0.02 eV.", "In r²SCAN+rVV10, a gap as narrow as this crystal's is often half the real one, or less."]}, "run_times": {"relaxation_and_ground_state": ["The learned potential PET-MAD, first guess at the structure, which DFT may not use (9 atoms): 14 s on 4 vCPUs (AMD EPYC).", "Our DFT code, r²SCAN+rVV10 single point, 5 runs (9 atoms): from 10 s (98 k-points, light settings) to 21 s (288 k-points) on 4 vCPUs, summing to 78 s.", "Our DFT code, r²SCAN+rVV10 relaxation, 3 runs (9 atoms): from 6 s (144 k-points, 2 steps) to 15 s (144 k-points, 8 steps) on 16 vCPUs, summing to 30 s.", "Our DFT code, r²SCAN+rVV10 single point with band energies (9 atoms, 144 k-points, bands at 78 k-points): 17 s on 16 vCPUs (Intel Xeon).", "Our DFT code, r²SCAN+rVV10 single point with band energies (9 atoms, 144 k-points, bands at 10 k-points): 16 s on 4 vCPUs (AMD EPYC).", "Our DFT code, r²SCAN+rVV10+SOC single point with band energies (9 atoms, 98 k-points, bands at 11 k-points): 16 s on 16 vCPUs (AMD EPYC).", "Our DFT code, r²SCAN+rVV10+SOC single point with density of states (9 atoms, 144 k-points, 1,152-point k-mesh for the density of states): 1.9 min on 16 vCPUs (AMD EPYC).", "Together these used 54 vCPU-minutes."]}}